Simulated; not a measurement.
{"material": "amorphous SiO₂/largely crystalline HfO₂ with an oxide layer of Na", "family": "dipole layers between amorphous silica and largely crystalline hafnia", "design": {"dopant": "Na", "codopant": null, "share": 50}, "added_cations_1e14_per_cm2": {"Na": 7.26}, "method": "Learned potentials made this structure. NEP89 quenched the two films, and PET-MAD relaxed them, and then, with every mass set to 25 u, melted the middle of the stack at 5000 K, held it at 3200 K for 4.5 ps, cooled it to 1400 K in 9 ps and then to 100 K, and relaxed it. r²SCAN at 500 eV (PAW, Γ point, dipole correction) then relaxed it for up to 12 steps, towards 0.12 eV/Å. Atoms tagged 0 stayed where the potentials put them, and those tagged 2 moved as one body. The undoped stacks' and crystalline oxides' values were calculated beforehand in the DFT code, with the same PAW files. A threshold shift is the vacuum step of a blank, which is the same stack with a layer of HfO₂, less this stack's.", "check_against_measurements": "This method missed its check: for six elements, differences between mean shifts were 0.32 V off, where 0.25 was allowed and predicting no change gives 0.44. That supports a large change's direction, and not its size. The other quantities are unchecked. No measured shift was compared for Na.", "limits": "There is no silicon channel, gate metal or fixed charge, and the layer was put at the interface by hand. The potentials have no explicit long-range electrostatics. PET-MAD's energies favour large dipoles more than r²SCAN's do, so it probably exaggerates differences between layers. The slab's free faces can set its gap. The melt's height is fixed by an assumed volume for each oxide, which the added thickness mostly repeats.", "note": "This is one small glass. Its step scatters from glass to glass by 0.6 to 1.2 V, depending on the layer, so only the mean of many is a prediction. A state's shares are as the DFT code divides it among the atoms, and another division would give other shares.", "zero_of_the_shifts": "The blank only adds HfO₂ to HfO₂, which should shift nothing, yet its vacuum step lies 0.26 ± 0.05 V from that of the stack with no layer, for an unknown cause. So the zero of these shifts is unsure by about that much, and those from the blank were mostly more negative than the measured ones.", "threshold_shift_of_all_cells_V": {"mean": -1.595, "standard_error": 0.097, "cells": 127, "mean_from_the_stack_with_no_layer": -1.33}, "r2SCAN": {"vacuum_step_hafnia_less_silica_eV": -0.624, "slab_gap_eV": 3.808, "highest_filled_state_shares": {"O": 0.94, "Si": 0.0, "Hf": 0.04, "Na": 0.02}, "lowest_empty_state_shares": {"O": 0.41, "Si": 0.0, "Hf": 0.59, "Na": 0.0}, "threshold_shift_V": -1.375, "largest_force_left_eV_per_angstrom": 0.094, "dopants": {"Na": {"effective_coordination_number": 4.13, "oxygen_bond_angstrom": 2.339, "share_of_its_oxygens_on_Si": 0.46, "share_of_its_oxygens_on_Hf": 0.62}}, "Si_O_Si_bridges": 45, "oxygens_on_one_Si": 6, "O_O_bonds": 0}, "HSE06_on_that_structure": {"vacuum_step_hafnia_less_silica_eV": -0.767, "slab_gap_eV": 4.776}, "structure_from_the_learned_potentials": {"cell_angstrom": [10.5, 10.5, 28.0], "elements": "O O O O Si O O Si O O O Si O O Si O O Si O O O O O O O O O O Si O Si O Si O O Si O Si O O O O Si O Si O O Si O O Si Si Si O O Si O O O O O Si Si O Si Si O Si Si Si O O O O O O O O O O O Hf Hf O Hf Hf O O O O O O O O O O O O O Hf O Hf O Hf O O O Hf O O O O Hf O O O O O Hf O Hf O Hf Hf Hf Hf Hf Hf Hf Hf O O O Hf Hf O O Hf O O O Hf O Hf Na Na O Na O Na Na Na O Na Na O", "tags": "101111010100111100110011010010011000100010010101010101110000000101001001112111112221212111222121222222121211122211112212112111112122122222221112111111111111", "positions_angstrom": [[0.874, 1.59, 10.143], [8.316, 8.392, 5.461], [3.633, 3.698, 11.547], [2.519, 1.59, 12.23], [0.935, 1.584, 11.827], [8.571, 4.627, 12.368], [6.318, 6.711, 5.282], [3.91, 2.128, 11.571], [1.421, 1.264, 5.536], [8.219, 8.713, 9.959], [6.534, 1.057, 5.961], [5.37, 5.598, 5.974], [4.263, 9.464, 10.18], [4.399, 5.209, 9.611], [8.685, 7.42, 10.941], [0.209, 0.395, 12.555], [9.181, 1.003, 5.602], [1.27, 0.757, 8.833], [7.394, 6.905, 11.82], [6.418, 0.427, 10.473], [0.269, 9.429, 5.737], [5.67, 9.144, 5.769], [6.698, 5.487, 14.09], [3.092, 7.425, 9.1], [2.613, 5.385, 7.577], [6.055, 4.721, 11.574], [7.86, 4.992, 8.138], [8.038, 2.604, 7.319], [4.513, 4.993, 11.204], [3.978, 0.631, 5.737], [2.709, 4.539, 6.193], [9.2, 6.246, 9.958], [2.838, 8.703, 10.098], [3.137, 3.019, 6.49], [5.168, 0.045, 8.034], [8.206, 8.943, 8.361], [1.619, 9.716, 9.543], [0.126, 0.5, 6.12], [1.202, 4.577, 5.6], [2.591, 0.856, 7.906], [0.024, 2.946, 12.164], [9.595, 8.329, 7.782], [6.825, 8.054, 6.043], [3.841, 6.17, 12.04], [2.78, 1.459, 6.405], [4.116, 1.558, 10.054], [8.992, 4.563, 5.799], [7.121, 5.442, 12.586], [10.44, 6.802, 5.808], [5.268, 1.77, 12.389], [10.389, 5.257, 6.281], [3.202, 7.377, 12.912], [3.793, 6.082, 8.418], [9.855, 7.885, 11.859], [9.298, 3.656, 9.956], [6.718, 1.06, 11.987], [3.939, 5.173, 5.305], [8.042, 10.459, 7.795], [7.034, 8.044, 7.672], [0.086, 0.824, 7.732], [4.993, 6.322, 7.374], [9.786, 8.22, 6.167], [7.77, 4.099, 6.788], [7.184, 0.102, 13.153], [9.235, 4.966, 9.008], [5.029, 0.267, 9.634], [6.305, 4.276, 6.13], [5.329, 0.082, 6.411], [9.049, 3.322, 11.523], [7.97, 1.132, 6.684], [10.423, 5.112, 7.916], [2.57, 8.327, 11.677], [4.413, 7.862, 13.892], [4.604, 3.899, 19.108], [5.699, 7.192, 22.664], [7.0, 7.228, 19.125], [4.075, 7.201, 19.113], [7.959, 2.15, 11.748], [3.188, 5.68, 16.165], [5.422, 5.793, 17.243], [8.461, 1.94, 20.902], [1.741, 8.937, 22.29], [4.328, 0.189, 21.191], [9.525, 3.682, 19.064], [9.575, 3.691, 21.191], [4.937, 7.298, 15.834], [5.739, 5.435, 20.708], [1.755, 6.754, 18.168], [8.397, 8.966, 17.589], [1.759, 10.138, 18.546], [8.14, 7.187, 22.716], [2.889, 0.188, 22.715], [3.212, 5.439, 20.902], [6.959, 3.247, 18.157], [0.448, 7.19, 22.662], [3.108, 8.272, 16.38], [5.699, 3.688, 22.666], [0.491, 8.937, 20.705], [2.889, 3.688, 22.718], [1.74, 5.438, 22.29], [8.14, 0.188, 22.714], [6.993, 8.937, 22.291], [0.418, 5.251, 16.497], [1.741, 1.936, 22.29], [0.228, 8.431, 16.671], [0.489, 5.439, 20.704], [9.556, 0.291, 19.096], [1.4, 6.909, 15.913], [5.314, 8.812, 17.295], [3.212, 1.94, 20.902], [8.463, 8.938, 20.901], [8.46, 5.439, 20.9], [8.722, 1.956, 17.952], [8.33, 5.647, 17.336], [3.499, 1.929, 17.678], [6.942, 0.69, 18.243], [8.14, 3.69, 22.718], [5.739, 1.93, 20.708], [3.372, 5.442, 18.169], [0.489, 1.929, 20.706], [6.737, 5.35, 18.635], [9.906, 7.036, 14.839], [6.992, 1.936, 22.292], [6.67, 9.116, 18.718], [10.395, 9.04, 18.508], [0.104, 5.32, 18.449], [3.384, 8.916, 18.258], [8.638, 7.347, 16.285], [4.326, 3.69, 21.194], [5.346, 1.979, 18.593], [2.889, 7.188, 22.716], [5.74, 8.936, 20.708], [4.544, 10.498, 19.122], [9.578, 0.189, 21.189], [6.992, 5.438, 22.292], [3.212, 8.938, 20.901], [0.449, 3.69, 22.66], [4.327, 7.19, 21.191], [5.699, 0.189, 22.664], [0.448, 0.189, 22.662], [1.867, 4.034, 18.578], [1.737, 1.845, 18.651], [0.349, 1.973, 17.381], [9.577, 7.189, 21.189], [0.39, 8.844, 13.51], [6.556, 8.463, 13.24], [8.389, 1.875, 16.068], [10.105, 9.77, 10.793], [6.886, 7.87, 15.473], [7.475, 4.041, 15.674], [7.056, 10.455, 15.768], [10.487, 5.97, 12.978], [9.832, 7.16, 19.109], [1.74, 3.467, 16.08], [9.103, 1.228, 13.988], [1.937, 7.019, 13.856]]}, "structure_after_r2SCAN": {"cell_angstrom": [10.5, 10.5, 28.0], "elements": "O O O O Si O O Si O O O Si O O Si O O Si O O O O O O O O O O Si O Si O Si O O Si O Si O O O O Si O Si O O Si O O Si Si Si O O Si O O O O O Si Si O Si Si O Si Si Si O O O O O O O O O O O Hf Hf O Hf Hf O O O O O O O O O O O O O Hf O Hf O Hf O O O Hf O O O O Hf O O O O O Hf O Hf O Hf Hf Hf Hf Hf Hf Hf Hf O O O Hf Hf O O Hf O O O Hf O Hf Na Na O Na O Na Na Na O Na Na O", "tags": "101111010100111100110011010010011000100010010101010101110000000101001001112111112221212111222121222222121211122211112212112111112122122222221112111111111111", "positions_angstrom": [[0.908, 1.631, 10.12], [8.316, 8.392, 5.461], [3.664, 3.749, 11.597], [2.531, 1.64, 12.212], [0.954, 1.645, 11.801], [8.568, 4.677, 12.349], [6.318, 6.711, 5.282], [3.924, 2.175, 11.565], [1.421, 1.264, 5.536], [8.202, 8.747, 9.95], [6.534, 1.057, 5.961], [5.37, 5.598, 5.974], [4.227, 9.525, 10.148], [4.369, 5.149, 9.565], [8.72, 7.455, 10.896], [0.212, 0.454, 12.494], [9.181, 1.003, 5.602], [1.27, 0.757, 8.833], [7.421, 6.954, 11.75], [6.414, 0.471, 10.441], [0.269, 9.429, 5.737], [5.67, 9.144, 5.769], [6.574, 5.59, 13.958], [3.12, 7.451, 9.048], [2.613, 5.385, 7.577], [6.1, 4.757, 11.448], [7.86, 4.992, 8.138], [8.038, 2.604, 7.319], [4.54, 5.017, 11.158], [3.978, 0.631, 5.737], [2.709, 4.539, 6.193], [9.205, 6.263, 9.924], [2.821, 8.736, 10.017], [3.137, 3.019, 6.49], [5.168, 0.045, 8.034], [8.206, 8.943, 8.361], [1.581, 9.719, 9.484], [0.126, 0.5, 6.12], [1.202, 4.577, 5.6], [2.591, 0.856, 7.906], [0.044, 3.004, 12.148], [9.595, 8.329, 7.782], [6.825, 8.054, 6.043], [3.896, 6.258, 11.906], [2.78, 1.459, 6.405], [4.121, 1.626, 10.035], [8.992, 4.563, 5.799], [7.111, 5.503, 12.501], [10.44, 6.802, 5.808], [5.289, 1.813, 12.363], [10.389, 5.257, 6.281], [3.204, 7.451, 12.756], [3.793, 6.082, 8.418], [9.921, 7.943, 11.749], [9.317, 3.668, 9.951], [6.734, 1.116, 11.944], [3.939, 5.173, 5.305], [8.042, 10.459, 7.795], [7.034, 8.044, 7.672], [0.086, 0.824, 7.732], [4.993, 6.322, 7.374], [9.786, 8.22, 6.167], [7.77, 4.099, 6.788], [7.223, 0.152, 13.086], [9.235, 4.966, 9.008], [5.016, 0.318, 9.621], [6.305, 4.276, 6.13], [5.329, 0.082, 6.411], [9.06, 3.369, 11.523], [7.97, 1.132, 6.684], [10.423, 5.112, 7.916], [2.509, 8.366, 11.563], [4.391, 8.044, 13.67], [4.546, 4.175, 18.783], [5.641, 7.517, 22.31], [7.021, 7.546, 18.777], [4.018, 7.538, 18.77], [7.966, 2.203, 11.701], [3.2, 5.931, 15.926], [5.416, 6.078, 17.02], [8.404, 2.266, 20.547], [1.684, 9.263, 21.936], [4.27, 0.514, 20.836], [9.454, 3.977, 18.739], [9.517, 4.016, 20.836], [4.92, 7.538, 15.621], [5.682, 5.76, 20.354], [1.696, 6.992, 17.861], [8.372, 9.317, 17.236], [1.717, 10.446, 18.191], [8.083, 7.512, 22.362], [2.831, 0.514, 22.36], [3.155, 5.764, 20.548], [6.914, 3.551, 17.809], [0.39, 7.516, 22.308], [3.088, 8.527, 16.095], [5.641, 4.013, 22.311], [0.433, 9.262, 20.351], [2.832, 4.013, 22.364], [1.683, 5.763, 21.936], [8.082, 0.513, 22.36], [6.936, 9.262, 21.937], [0.444, 5.442, 16.186], [1.684, 2.261, 21.936], [0.237, 8.736, 16.33], [0.432, 5.764, 20.35], [9.527, 0.613, 18.755], [1.389, 7.136, 15.688], [5.305, 9.142, 16.977], [3.154, 2.265, 20.547], [8.406, 9.263, 20.547], [8.403, 5.765, 20.546], [8.666, 2.242, 17.647], [8.361, 5.896, 17.059], [3.435, 2.254, 17.308], [6.912, 0.999, 17.985], [8.082, 4.015, 22.363], [5.682, 2.256, 20.354], [3.338, 5.721, 17.919], [0.431, 2.255, 20.352], [6.766, 5.646, 18.358], [9.861, 7.242, 14.611], [6.934, 2.262, 21.938], [6.663, 9.434, 18.401], [10.359, 9.363, 18.152], [0.052, 5.589, 18.115], [3.365, 9.265, 17.931], [8.61, 7.62, 16.031], [4.269, 4.015, 20.84], [5.284, 2.296, 18.229], [2.832, 7.513, 22.361], [5.682, 9.261, 20.353], [4.48, 10.846, 18.772], [9.52, 0.514, 20.835], [6.934, 5.763, 21.938], [3.154, 9.264, 20.546], [0.391, 4.016, 22.306], [4.269, 7.516, 20.837], [5.642, 0.515, 22.309], [0.39, 0.514, 22.308], [1.819, 4.315, 18.313], [1.676, 2.159, 18.304], [0.317, 2.292, 17.022], [9.52, 7.514, 20.834], [0.407, 8.945, 13.4], [6.512, 8.566, 13.014], [8.298, 2.11, 15.788], [10.033, 9.876, 10.756], [6.859, 8.06, 15.206], [7.469, 4.254, 15.484], [6.959, 10.661, 15.482], [10.505, 6.035, 12.889], [9.796, 7.483, 18.743], [1.863, 3.733, 15.75], [9.162, 1.285, 13.926], [1.941, 7.055, 13.67]]}, "run_times": ["melt and quench of 2 cells with the learned potential PET-MAD, 64 runs (156 atoms): 2,113 to 5,849 s each on 4 vCPUs (AMD EPYC, Intel Xeon).", "r²SCAN relaxation, 127 runs (156 atoms): 108 to 734 s each on 16 vCPUs (AMD EPYC, Intel Xeon).", "HSE06 single point, 4 runs (156 atoms): 373 to 751 s each on 16 vCPUs (AMD EPYC, Intel Xeon)."]}